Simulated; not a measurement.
{"formula": "Pd14PtBi", "space_group": "Amm2", "property": "plasma frequency and Fermi velocity", "method": {"name": "r²SCAN", "program": "The DFT code and BoltzTraP2 26.3.1", "known_error": "In our tests on 28 metals, its plasma frequencies missed the measured ones by 13% in the median and were mostly too high, most of all in the magnets Fe and FeSn, at 1.7 and 2.6 times the measured."}, "notes": ["BoltzTraP2 interpolated the bands from 6886 irreducible k-points. The sums over the Fermi surface are at 300 K, without spin–orbit coupling. The plasma frequency is Drude's, unscreened. All electrons are taken to have one mean free path λ, which isn't calculated. Correlations that make electrons heavier are left out.", "These are the figures of the magnetic order that is given, and can change much with that order."], "caution": "The crystal's structure or ground state is in some doubt; see the notes after the results.", "values": {"plasma_frequency_eV": 3.04, "rms_fermi_velocity_1e5_m_per_s": 2.0, "resistivity_times_mean_free_path_1e-16_ohm_m2": 13.0, "lowest_plasma_frequency_eV": 2.45, "highest_plasma_frequency_eV": 3.4, "resistivity_times_mean_free_path_along_best_axis_1e-16_ohm_m2": 10.6, "resistivity_times_mean_free_path_along_worst_axis_1e-16_ohm_m2": 18.1, "spin_polarisation_of_current_percent": 10}, "structure": {"cell": {"a": 9.172, "b": 5.627, "c": 9.627}, "sites": [["Pd", "2a", 0, 0, 0], ["Pd", "2a", 0, 0, 0.4994], ["Pd", "4c", 0.2449, 0, 0.6672], ["Pd", "4c", 0.2484, 0, 0.1682], ["Pd", "4d", 0, 0.2494, 0.2493], ["Pd", "4e", 0.5, 0.2499, 0.5851], ["Pd", "8f", 0.2459, 0.2476, 0.4187], ["Pt", "2b", 0.5, 0, 0.3345], ["Bi", "2b", 0.5, 0, 0.8346]], "relaxed_in": "r²SCAN", "starting_structure": "a calculated one from the Alexandria database"}, "ground_state": {"method": "r²SCAN", "program": "dft", "energy_above_hull_meV_per_atom": 40, "magnetic_order": "ferromagnetic", "kind_of_order_is_decided_in_this_method": false}, "notes_on_the_results": {"notes": ["The plasma frequency is 3.40 eV along c, 3.19 along b and 2.45 along a, with a root mean square of 3.04.", "The resistivity times λ is 10.6 × 10⁻¹⁶ Ω m² along c, 12.3 along b and 18.1 along a, with a harmonic mean of 13.0.", "The mean plasma frequency is 2.25 eV for the majority spin and 2.04 eV for the minority spin, which add in squares. In these sums the two spins have 0.28 and 1.09 states per eV and atom, with root-mean-square velocities of 3.25 and 1.51 × 10⁵ m/s. With one relaxation time, the current's spin polarisation is 10%, in favour of the majority spin.", "The remaining notes are on the crystal's structure and ground state.", "The magnetic order is undecided, since the lowest states are too close to rank with confidence. DFT often gives a metal weak moments that the real one lacks, so this one's may not be real."]}, "run_times": {"this_property": ["r²SCAN single point with band energies, 54 runs (16 atoms, 960 k-points, spin-polarised): from 2.8 min (bands at 245 k-points) to 7.6 min (bands at 265 k-points) on 16 vCPUs, summing to 4.7 h.", "BoltzTraP2, band interpolation and Boltzmann transport, 5 runs (16 atoms): from 11 s (42 bands, 64 irreducible k-points) to 80 s (43 bands, 2,685 irreducible k-points) on 4 vCPUs (AMD EPYC), summing to 2.3 min.", "BoltzTraP2, band interpolation and Boltzmann transport (16 atoms, 43 bands, 6,886 irreducible k-points): 3.4 min on 32 vCPUs (AMD EPYC).", "Together these used 77 vCPU-hours."]}}